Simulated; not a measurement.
{"property": "capture of carriers at a defect's level", "host": "4H-SiC", "formula": "SiC", "space_group": "P6_3mc", "defect": "an interstitial Ru", "symbol": "Ru_i", "level": "(+1/0)", "method": "Every value is calculated by DFT, and not measured, in our plane-wave PAW DFT code. Each is under its method's name: the screened hybrid HSE06; DD-r²SCAN, which is r²SCAN with a share of 1/ε∞ = 0.151 of unscreened exact exchange; the middle-range hybrid HISS; or plain r²SCAN, whose gap is too narrow. The cell has 160 sites, on r²SCAN's lattice, with a shifted 2×2×2 k-mesh and smooth cutoffs centred on 390 eV (HSE06 and HISS) and 450 eV (DD-r²SCAN and r²SCAN). Each charge's start came from a search of many sites, shapes and spins in r²SCAN and HSE06. HSE06 relaxed those starts. To find two states that a downhill path joins, one charge's structure is then given the other charge and relaxed. Each method relaxed both states at those spins, and followed each along the line through the minima, with closed shells kept unpolarised. Lower electronic states were searched for at both minima's structures, and not at the other points. The points take a looser SCF tolerance than the default, which moved a test's energy by under 0.2 meV. Where the carrier leaves its orbital on the defect, the difference of the two curves is extended as a straight line. Levels have Kumagai and Oba's correction (Phys. Rev. B 89, 195205), and count from that method's own band edges. The ions beyond the cell are added, as a second vibration that a point charge displaces, to the relaxation energies, Huang–Rhys factors, light, barriers and cross-sections. Cross-sections follow Alkauskas, Yan and Van de Walle (Phys. Rev. B 90, 075202), on each method's anharmonic curves. All take HSE06's electron–phonon coupling with the bands within 26 meV of the edge, uncorrected for the cell's charge, and a point charge's Sommerfeld factor at HSE06's harmonic mean mass. That analysis is by our own code. There is no spin–orbit coupling, dispersion term, vibrational entropy or narrowing of the gap by vibrations.", "lab_check": {"result": "This kind missed most of the marks that were set before it was compared with measurements. Only its levels passed. The figures are HSE06's, mostly for Si, Ge and GaN, and no gate oxide or silicon nitride was checked.", "levels": "Passed in HSE06 and DD-r²SCAN, and missed in the other two. 55 of 57 were found, and missed by 0.13 eV on average (10% of the gap), and by up to 0.67. DD-r²SCAN's missed by 0.13, HISS's by 0.18 and r²SCAN's by 0.28. Differences within a host missed by 0.14 eV, which is 90% of their mean size, though those over 0.2 eV had the right sign in 93% of pairs. The only three in oxides (Ga₂O₃ and ZnO) were all about 0.4 eV too shallow (34 to 71% of their depth). HSE06's gaps of GaN and AlN are 8% too narrow, and the other hybrids' 5 to 16% too wide. Oxides' gaps may be further off.", "relaxation_energies": "Missed. 20 were too large by 0.17 eV on average (53% of the measured mean), as an offset and not a factor, and the other hybrids' were larger still. In GaN about 0.07 eV of that comes from how the measured ones are defined. Changes within a host were good to 28%, and those over 0.1 eV had the right sign in 96% of pairs. Ten phonon energies were 37% too low, largely as they leave out the ions beyond the cell.", "light": "Missed. All 16 energies were too low, by 0.45 eV on average (17%; DD-r²SCAN's missed by 12% and HISS's by 11%) and by up to 1.3 in ZnO, though changes over 0.2 eV within a host all had the right sign. Ten widths in GaN were within 11% on average, but their order was unreliable.", "cross_sections": "Missed badly. 30 of 44 got a value. The 16 that release under three times their relaxation energy were off by a median factor of 10, and by up to 10⁵. The other 14 were off by a median factor of about 6,000, and by up to 10¹⁰ or more, nearly all too low, as were all 7 at attractive centres.", "barriers": "Missed. The cross-sections' own had a value for only 11, which missed by 0.02 eV on average, or as much as their size. Of the 16 classical barriers on the curves, 8 were under 0.1 eV, and the rest were 0.12 to 2.3 eV. So a high barrier or a small cross-section here doesn't show that the real capture is slow."}, "known_error": "A random sample, of 69 levels of 25 defects, was repeated in HSE06 in a cell about twice as large, at one k-point. In gaps over 2 eV the levels moved by 0.3% of the gap on average, the relaxation energies by 1.5% of their mean and the barriers by 5% of theirs. In narrower gaps those were 1.3%, 7% and 27%, the last mostly in a few cases. Cross-sections typically moved under twofold, but at worst by over 10⁵ (in Ge). By the later, fuller set of those repeats, about one in nine distances between the minima, and one in seven Huang–Rhys factors, moved by 10% or more. Searching 26 crossings in all coordinates changed their barriers by about 20% of their mean, and lowered 5 by over 0.1 eV. In a small cell, VASP's HSE06 repeated 172 sums of the two relaxation energies to 0.3% of their mean in the wider gaps, and to 0.5% in the narrower. In one more it ended in another electronic state, and was 55% higher. A barrier that rests on an extended curve is rough. Searching 47 defects again, with three times the random moves, found a state that was over 0.1 eV lower at 5 of their 154 stable charges (3%), all in oxides.", "definitions": "Q is the mass-weighted distance along the straight line from the higher charge's minimum (x = 0) to the lower's (x = 1). A charge's relaxation energy is its energy at the other's structure above its own minimum. Its phonon energy is from the cell's curvature along Q about that minimum, and its Huang–Rhys factor counts the phonons in its relaxation. A barrier on the curves is the least classical energy at which the two states meet, with the carrier at its band's edge. Tunnelling or a crossing off the line can make a real activation energy far lower, and a repulsive centre's field adds to it. Marcus's is (released − λ)²/4λ, for the mean relaxation energy λ, where the two are within twofold. A capture is inverted if it releases more than the final charge's relaxation energy. Light's energies are vertical ones, between the level and that band's edge. They're given where they lie in the gap and both charges keep the carrier on the defect, and don't show that it glows. A width is at half height, for a Gaussian. It takes one vibration along the line for all those in the cell, and so is narrower than they would give wherever soft and stiff ones both take part. A cross-section is for direct capture by many phonons alone, into one final structure, and is the coefficient over √(3kT/m), with the density-of-states mass. It leaves out capture through excited or hydrogen-like states, other vibrations, Auger capture and light, so a real one can be far larger. The carrier is taken to be in its band, though many oxides trap holes by themselves. A host's atom between the sites, with an empty site beside it, has sometimes just swung aside by about 1 Å, with its bonds whole. A small v is a vacancy.", "notes_with_values_in_HSE06_unless_they_name_another_method": ["Some of these results are doubtful; see the notes after them."], "band_gap_eV": {"HSE06": 3.14, "DD-r²SCAN": 3.5, "HISS": 3.68, "r²SCAN": 2.61}, "level_above_valence_band_eV": {"HSE06": 2.61, "DD-r²SCAN": 2.8, "HISS": 3.1, "r²SCAN": 2.18}, "distance_between_the_minima_u½Å": {"HSE06": 3.46, "DD-r²SCAN": 3.58, "HISS": 3.25, "r²SCAN": 3.79}, "longest_move_of_an_atom_Å": {"HSE06": 0.29, "DD-r²SCAN": 0.31, "HISS": 0.28, "r²SCAN": 0.33}, "part_of_each_relaxation_energy_from_ions_beyond_the_cell_eV": 0.09, "states": [{"charge": 1, "net_spin_μB": 1, "structure_in_HSE06": "One Ru lies between the sites, with 6 Si at 2.15 to 2.63 Å and 6 C at 2.19 to 2.35 Å. Only an atom's twelve nearest neighbours are counted, and others may be as near as the last.", "relaxation_energy_eV": {"HSE06": 0.81, "DD-r²SCAN": 0.85, "HISS": 0.88, "r²SCAN": 0.78}, "phonon_energy_meV": {"HSE06": 24, "DD-r²SCAN": 24, "HISS": 26, "r²SCAN": 22}, "Huang_Rhys_factor": {"HSE06": 31.0, "DD-r²SCAN": 32.0, "HISS": 31.0, "r²SCAN": 32.0}}, {"charge": 0, "net_spin_μB": 0, "structure_in_HSE06": "One Ru lies between the sites, with 5 C at 2.09 to 2.31 Å and 6 Si at 2.15 to 2.58 Å.", "relaxation_energy_eV": {"HSE06": 0.55, "DD-r²SCAN": 0.59, "HISS": 0.65, "r²SCAN": 0.42}, "phonon_energy_meV": {"HSE06": 25, "DD-r²SCAN": 25, "HISS": 27, "r²SCAN": 23}, "Huang_Rhys_factor": {"HSE06": 19.0, "DD-r²SCAN": 21.0, "HISS": 21.0, "r²SCAN": 15.0}}], "electron_capture": {"reaction": "Ru_i(+1) + e⁻ → Ru_i(0)", "centre": "attractive", "energy_released_eV": {"HSE06": 0.53, "DD-r²SCAN": 0.71, "HISS": 0.58, "r²SCAN": 0.43}, "barrier_rests_on_an_extended_curve_in": "HSE06 and r²SCAN", "barrier_on_the_curves_eV": {"HSE06": 0.02, "DD-r²SCAN": 0.03, "HISS": 0.01, "r²SCAN": 0.03}, "Marcus's_barrier_eV": {"HSE06": 0.01, "DD-r²SCAN": 0.0, "HISS": 0.01, "r²SCAN": 0.01}, "emitted_light_eV": {"DD-r²SCAN": 0.11}, "absorbed_light_that_frees_the_carrier_eV": {"HSE06": 1.34, "DD-r²SCAN": 1.55, "HISS": 1.46, "r²SCAN": 1.21}, "doubts_on_the_cross_section": "A value over 1.2e-13 cm² passes what s-wave scattering allows at 300 K, so it only shows that the capture is very fast.", "direct_multiphonon_cross_section_at_300_K_cm²": {"HSE06": 4.2e-14, "DD-r²SCAN": 4.1e-14, "HISS": 1.6e-13, "r²SCAN": 3.7e-14}, "its_range_among_the_hybrids_in_decades": 0.6, "in_HSE06": {"coupling_eV_per_u½Å": 0.024, "coupling_taken_at": "Ru_i(0)", "Sommerfeld_factor_at_300_K": 9.5, "coefficient_at_300_K_cm³_per_s": 8.3e-07, "cross_section_cm²": {"150 K": 8e-14, "450 K": 2.8e-14}, "its_activation_energy_near_300_K_eV": -0.03}}, "hole_capture": {"reaction": "Ru_i(0) + h⁺ → Ru_i(+1)", "centre": "neutral", "energy_released_eV": {"HSE06": 2.61, "DD-r²SCAN": 2.8, "HISS": 3.1, "r²SCAN": 2.18}, "barrier_rests_on_an_extended_curve_in": "HISS", "barrier_on_the_curves_eV": {"HSE06": "not found, as too few points count", "DD-r²SCAN": "not found, as too few points count", "HISS": "over 2.5"}, "Marcus's_barrier_eV": {"HSE06": 1.38, "DD-r²SCAN": 1.5, "HISS": 1.77, "r²SCAN": 1.05}, "emitted_light_eV": {"HSE06": 1.8, "DD-r²SCAN": 1.95, "HISS": 2.22, "r²SCAN": 1.4}, "its_width_at_0_K_eV": {"HSE06": 0.36, "DD-r²SCAN": 0.37, "HISS": 0.39, "r²SCAN": 0.35}, "absorbed_light_that_frees_the_carrier_eV": {"DD-r²SCAN": 3.39, "r²SCAN": 2.6}, "direct_multiphonon_cross_section_at_300_K_cm²": {"HISS": "under 1e-24", "r²SCAN": 1.7e-22}, "in_HSE06": {"coupling_eV_per_u½Å": 0.061, "coupling_taken_at": "Ru_i(0)", "Sommerfeld_factor_at_300_K": 1.0}}, "agreement_between_methods": {"the_level_lies": {"in the gap's upper half": "HSE06, DD-r²SCAN, HISS and r²SCAN"}, "the_lower_barrier_on_the_curves_is": {"the electron's": "HISS and r²SCAN"}, "the_electron's_capture_is": {"not inverted": "HSE06 and HISS", "inverted": "DD-r²SCAN and r²SCAN"}, "the_hole's_capture_is": {"inverted": "HSE06, DD-r²SCAN, HISS and r²SCAN"}, "range_of_λ_among_the_hybrids_as_percent_of_its_mean": 13}, "atoms_in_HSE06": {"orbital_that_takes_the_carrier": "By Löwdin's projections at x = 0.5 and one k-point, which can make like atoms differ, it has 46% on Ru1 (mostly d), 6% on C6 (mostly p) and 6% on Si1 (mostly p), and 4% on the half of the atoms that is furthest from the defect.", "bonds_and_near_distances_that_change_most_Å_from_+1_to_0": ["C6–Ru1 2.350 → 2.755", "Si4–Ru1 2.579 → 2.343", "Si5–Ru1 2.579 → 2.345", "C3–Ru1 2.211 → 2.087", "Si4–C1 1.954 → 2.070", "C2–Si5 1.954 → 2.067"], "columns": "atom | place at x = 0, in Å from the defect's middle | move to x = 1, in Å | moments at x = 0 and 1, in μB | Bader charges likewise", "nearest_atoms": ["Ru1 | 0.00 0.00 0.00 | 0.12 0.07 0.26 | 0.53 0.00 | -0.21 -0.53", "Si1 | 1.73 0.99 -0.80 | 0.02 0.01 -0.01 | 0.03 0.00 | 2.76 2.73", "Si2 | -0.07 -2.00 -0.81 | -0.11 0.10 0.02 | 0.03 0.00 | 2.76 2.76", "Si3 | -1.77 0.94 -0.81 | 0.03 -0.15 0.01 | 0.03 0.00 | 2.76 2.76", "C1 | -1.60 0.88 1.20 | -0.08 -0.04 -0.03 | 0.00 0.00 | -2.69 -2.68", "C2 | -0.04 -1.83 1.20 | -0.07 -0.04 -0.03 | 0.00 0.00 | -2.69 -2.68", "C3 | 1.60 0.92 1.22 | 0.12 0.07 0.01 | 0.03 0.00 | -2.70 -2.63", "C4 | -0.03 1.77 -1.36 | 0.01 -0.03 0.02 | 0.01 0.00 | -2.59 -2.61", "C5 | 1.52 -0.91 -1.36 | -0.02 0.02 0.03 | 0.01 0.00 | -2.60 -2.61", "C6 | -1.63 -0.94 -1.41 | -0.09 -0.05 -0.08 | 0.06 0.00 | -2.67 -2.84", "Si4 | -0.01 1.81 1.83 | 0.03 0.00 -0.01 | 0.01 0.00 | 2.84 2.73", "Si5 | 1.56 -0.92 1.83 | 0.02 0.03 -0.01 | 0.01 0.00 | 2.84 2.73"]}, "curves_in_HSE06": {"columns": "x | Q in u½Å | the cell's energy in eV above its own minimum, of Ru_i(+1) | of Ru_i(0). Brackets mark a point that the curve leaves out, as one charge's electrons are changing their state there or before it, and a dash one that wasn't obtained.", "points": ["-1.31 | -4.53 | 2.643 | (2.807)", "-1.05 | -3.63 | 1.455 | (1.720)", "-0.78 | -2.71 | 0.688 | (1.041)", "-0.43 | -1.48 | 0.166 | (0.617)", "0.00 | 0.00 | 0.000 | (0.456)", "0.25 | 0.86 | 0.049 | (0.337)", "0.50 | 1.73 | 0.190 | 0.182", "0.75 | 2.59 | 0.416 | 0.052", "1.00 | 3.46 | 0.721 | 0.000", "1.42 | 4.92 | 1.445 | 0.191", "1.73 | 5.99 | 2.214 | 0.631", "2.05 | 7.10 | 3.310 | 1.426", "2.37 | 8.21 | (4.745) | 2.623"]}, "host_crystal": {"primitive_cell_Å": ["3.0779 0.0000 0.0000", "-1.5390 2.6655 0.0000", "0.0000 0.0000 10.0772"], "supercell_matrix": [[0, 4, 0], [2, -1, -1], [-5, -2, 0]], "nearest_image_Å": 12.3, "means_over_directions_in_r²SCAN": {"optical_permittivity": 6.64, "static_permittivity": 10.0, "mean_longitudinal_optical_phonon_meV": 121}, "masses_of_one_band_and_valley_in_HSE06": {"electron": {"density_of_states": 0.35, "harmonic_mean": 0.34}, "hole": {"density_of_states": 1.6, "harmonic_mean": 0.68}}}, "notes_on_the_results": {"notes_with_values_in_HSE06_unless_they_name_another_method": ["This Ru_i(0) lies 0.35 eV above the lowest that was found at that charge, and so is metastable. The level between the two charges' lowest states is at 2.26 eV from the valence band's edge.", "Ru_i(0) is never the lowest charge (a negative U), by at least 0.04 eV: +1 and -1 are equal at 2.22 eV from the valence band's edge.", "At the other charge's structure Ru_i(0) has a lower electronic state than the one whose values are given: by 0.30 eV in HSE06 (net spin 2 μB), 0.41 eV in DD-r²SCAN (net spin 2 μB), 0.41 eV in HISS (net spin 2 μB) and 0.25 eV in r²SCAN (net spin 2 μB).", "In HSE06 the curves leave out one or more points at or between the minima, from where the energy or slope breaks from their trend, so barriers beyond that are less sure.", "In r²SCAN the carrier changes its orbital on the defect between the minima. The curves keep to one orbital, so barriers beyond that change are less sure."]}, "run_times": ["HSE06 relaxation and search for lower electronic states in our DFT code, 4 runs (161 atoms): 22 to 26 s each on one H100.", "HSE06 in our DFT code: both charges' relaxations, the points of both curves, and the searches for lower electronic states (161 atoms): 201 s on one H100.", "HSE06 relaxation of the perfect supercell, and band edges in the primitive cell, in our DFT code (160 atoms): 12 s on one H200.", "HSE06 electron–phonon couplings with the band edges in our DFT code (161 atoms): 98 s on one H100.", "DD-r²SCAN in our DFT code: both charges' relaxations, the points of both curves, and the searches for lower electronic states (161 atoms): 297 s on one H100.", "DD-r²SCAN relaxation of the perfect supercell, and band edges in the primitive cell, in our DFT code (160 atoms): 13 s on one H200.", "HISS in our DFT code: both charges' relaxations, the points of both curves, and the searches for lower electronic states (161 atoms): 269 s on one H100.", "HISS relaxation of the perfect supercell, and band edges in the primitive cell, in our DFT code (160 atoms): 33 s on one H200.", "r²SCAN in our DFT code: both charges' relaxations, the points of both curves, and the searches for lower electronic states (161 atoms): 1,120 s on 32 vCPUs (Intel Xeon).", "r²SCAN relaxation of the perfect supercell, and band edges in the primitive cell, in our DFT code (160 atoms): 23 s on 32 vCPUs (AMD EPYC)."]}